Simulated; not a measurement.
{"material": "I-4 Ni₃P(110) on P6₃/mmc Tc(10-11)", "family": "joints between two conductors", "design": {"substrate": "Tc", "film": "Ni3P", "fit": 1}, "method": "One abrupt interface between two stoichiometric slabs in vacuum, at 0 K, with the film strained to the substrate. Indices are on the axes of each space group's standard setting. Each crystal was relaxed beforehand in r²SCAN+rVV10 in VASP. The learned potential PET-MAD ranked its faces and endings, and with D3 chose the arrangement, and but for magnetic metals and some other magnets set the film's thinning and inner displacements and each slab's far face, which DFT holds as they are. r²SCAN+rVV10 in our DFT code (PAW, 480 eV, dipole correction) relaxed up to 6 Å on each side of the interface, and the same atoms of each slab alone, for up to three pairs of endings. The values are those of the pair with the highest work of separation less the cost of its two cuts, which is the potential's less what the bare slabs gain in DFT.", "check_against_measurements": {"summary": "The works were compared with published values for 30 pairs. The 6 pairs of solid elements, whose values rest on estimated surface energies, were 0.27 J/m² off (root mean square), but the 24 of a metal on a carbide, nitride or boride, mostly measured as liquid drops and then raised by 28% (the median by which the solid metals' calculated surface energies exceed their liquids' measured surface tensions), were 1.3 J/m² too high on average, and their differences hardly beat predicting none (1.15 against 1.26 J/m²). The work functions of 41 faces, nearly all of elements, were 0.31 eV off, and 0.11 eV too low on average. Works between other compounds, and the distance, are unchecked. About a fifth of the library was added after this comparison: most of its magnets, ordered alloys and semimetals, every crystal of over 24 atoms, and those with Pr, Nd or a noble gas.", "properties": {"work of separation": {"bar": "missed, with an error in a change of 1.18 J/m², against a bar of 0.45 and 1.44 for predicting no change", "least_change_taken_as_resolved": "1.45 J/m²"}, "contact potential": {"bar": "missed, with an error in a change of 0.41 eV, against a bar of 0.30 and 0.82 for predicting no change", "least_change_taken_as_resolved": "0.45 eV"}}}, "warnings": ["Nothing tests how far the two crystals would react in time, or whether this interface could be grown. Other faces, endings or oxygen contents can give very different values."], "substrate": {"formula": "Tc", "space_group": "P6_3/mmc", "lattice_lengths_A": [2.733, 2.733, 4.377], "face": "(10-11)", "cells_in_the_ending": 1, "outer_planes_before_relaxing": "Tc, Tc at 0.3 Å, Tc at 2.1 Å, Tc at 2.4 Å", "bare_work_function_eV": 4.88}, "film": {"formula": "Ni3P", "space_group": "I-4", "lattice_lengths_A": [8.844, 8.844, 4.317], "face": "(110)", "cells_in_the_ending": 1, "outer_planes_before_relaxing": "Ni₂, NiP at 0.4 Å, P at 1.0 Å, Ni at 1.3 Å", "on_the_relaxed_bare_face": "each element's outermost atom lies at a depth of 0.0 Å for Ni and 0.2 Å for P", "note": "The lattice lengths are the unstrained crystal's, and the bare levels the strained film's.", "bare_work_function_eV": 4.88}, "fit": "3 cells of Ni₃P(110) on 6 of Tc(10-11), with [1-11] along [01-1-1], in 81.6 Å² and 168 atoms; the film is strained by +3.4% and −2.6% in the plane and −0.3% along its normal", "values": {"work_of_separation_J_per_m2": 3.98, "shortest_distance_across_A": 2.32, "contact_potential_eV": -0.0}, "standard_errors": {}, "definitions": {"work_of_separation_J_per_m2": "The energy to part the interface into two relaxed slabs, with the film still strained.", "shortest_distance_across_A": "The shortest distance between an atom of the substrate and one of the film.", "contact_potential_eV": "The film's work function less the substrate's, on the bare faces that join."}, "search": ["the learned potential PET-MAD, with D3's dispersion, relaxed 32 placings, and has a work of separation of 4.37 J/m² for this one", "Tc ends, before relaxing and in one cell of its face, in Tc, Tc at 0.3 Å, Tc at 2.1 Å, Tc at 2.4 Å", "Ni₃P ends, before relaxing and in one cell of its face, in Ni₂, NiP at 0.4 Å, P at 1.0 Å, Ni at 1.3 Å"], "other_endings": [], "bonding": "shortest distance across 2.32 Å (P–Tc, the film's atom first); contacts within 1.17 times their covalent radii and 0.7 Å of both atoms' shortest: P–Tc 15.9 per nm² at 2.32–2.97 Å, Ni–Tc 34.3 per nm² at 2.35–3.12 Å", "structure": {"cell_A": [[-4.1, 4.976, 0.0], [-8.2, -9.951, 0.0], [0.0, 0.0, 38.4]], "symbols": "Tc Tc Tc Tc Tc Tc Tc Tc Tc Tc Tc Tc Tc Tc Tc Tc Tc Tc Tc Tc Tc Tc Tc Tc Tc Tc Tc Tc Tc Tc Tc Tc Tc Tc Tc Tc Tc Tc Tc Tc Tc Tc Tc Tc Tc Tc Tc Tc Tc Tc Tc Tc Tc Tc Tc Tc Tc Tc Tc Tc Tc Tc Tc Tc Tc Tc Tc Tc Tc Tc Tc Tc Ni Ni P Ni P Ni Ni Ni Ni Ni Ni P Ni P Ni Ni Ni Ni P Ni P Ni Ni Ni Ni Ni Ni P Ni P Ni Ni Ni Ni P Ni P Ni Ni Ni Ni Ni Ni P Ni P Ni Ni Ni Ni P Ni P Ni Ni Ni Ni Ni Ni P Ni P Ni Ni Ni Ni P Ni P Ni Ni Ni Ni Ni Ni P Ni P Ni Ni Ni Ni P Ni P Ni Ni Ni Ni Ni Ni P Ni P Ni Ni", "substrate_atoms": 72, "positions_from_the_learned_potential_A": [[-5.47, -5.13, 7.6], [-8.19, -2.41, 7.87], [-9.57, -3.93, 9.62], [-5.47, -6.23, 9.88], [-8.2, -2.79, 11.68], [-8.2, -0.13, 12.04], [-9.56, -1.67, 13.76], [-8.25, -4.0, 14.11], [-8.23, -0.54, 15.92], [-9.56, -2.89, 16.23], [-8.12, -4.4, 17.87], [-8.22, -1.75, 18.42], [-6.84, -0.15, 7.6], [-5.46, -2.41, 7.87], [-6.83, -3.93, 9.62], [-6.83, -1.25, 9.88], [-5.46, -2.79, 11.68], [-5.47, -0.13, 12.04], [-6.85, -1.68, 13.75], [-5.45, -3.98, 14.09], [-5.49, -0.5, 15.75], [-6.89, -2.84, 16.19], [-5.44, -4.33, 17.93], [-5.53, -1.66, 18.01], [-4.1, -0.15, 7.6], [-2.73, -2.41, 7.87], [-4.1, -3.93, 9.62], [-4.1, -1.25, 9.88], [-2.73, -2.79, 11.68], [-2.73, -0.13, 12.04], [-4.09, -1.63, 13.73], [-6.86, 1.01, 14.1], [-2.76, -0.5, 15.86], [-4.11, -2.84, 16.13], [-6.85, 0.59, 17.88], [-2.76, -1.78, 18.13], [-1.37, -0.15, 7.6], [-4.09, 2.56, 7.87], [-5.47, 1.05, 9.62], [-1.37, -1.25, 9.88], [-4.1, 2.19, 11.68], [-4.1, 4.85, 12.04], [-5.46, 3.32, 13.77], [-4.07, 1.04, 14.11], [-4.08, 4.43, 15.92], [-5.43, 2.13, 16.2], [-4.13, 0.55, 17.88], [-4.16, 3.17, 18.38], [-10.94, -5.13, 7.6], [-9.56, -7.39, 7.87], [-2.73, 1.05, 9.62], [-10.93, -6.23, 9.88], [-9.56, -7.76, 11.68], [-9.57, -5.1, 12.04], [-10.92, -6.63, 13.8], [-1.35, 0.99, 14.15], [-9.52, -5.56, 16.0], [-2.69, 2.17, 16.29], [-1.38, 0.53, 17.93], [-9.39, -6.79, 18.5], [-8.2, -5.13, 7.6], [-6.83, -7.39, 7.87], [-8.2, -8.9, 9.62], [-8.2, -6.23, 9.88], [-6.83, -7.76, 11.68], [-6.83, -5.1, 12.04], [-8.21, -6.67, 13.78], [-10.93, -4.0, 14.15], [-6.83, -5.47, 15.73], [-8.18, -7.88, 16.28], [-10.91, -4.48, 18.07], [-6.73, -6.58, 18.02], [-4.63, 2.47, 30.8], [-4.78, -0.13, 30.69], [-6.49, 1.12, 30.63], [-2.97, -1.77, 30.47], [-1.13, -0.51, 30.15], [-2.86, 0.81, 29.73], [-3.64, 3.23, 28.75], [-5.23, 1.27, 28.66], [-4.47, -1.0, 28.33], [-2.02, -1.25, 28.21], [-2.94, 1.15, 27.34], [-6.52, 1.7, 27.01], [-4.59, 2.87, 26.42], [-1.38, -0.04, 26.45], [-4.97, 0.43, 26.13], [-3.25, -1.43, 26.05], [-6.72, 1.58, 24.7], [-2.76, 0.71, 24.8], [-4.48, 1.96, 24.35], [-0.89, -0.82, 24.37], [-3.12, -1.31, 23.85], [-4.93, -0.04, 23.62], [-5.75, 2.55, 22.59], [-3.26, 2.33, 22.51], [-2.49, 0.12, 22.37], [-4.01, -1.86, 21.99], [-4.8, 0.55, 21.36], [-4.51, 2.62, 20.75], [-2.63, -3.16, 20.3], [-4.01, -0.88, 19.97], [-2.93, 1.39, 19.94], [-1.78, -0.76, 20.25], [-4.63, -4.17, 30.8], [-8.88, -1.79, 30.69], [-6.49, -5.52, 30.63], [-7.07, -3.43, 30.47], [-5.23, -2.17, 30.15], [-6.96, -0.85, 29.73], [-3.64, -3.41, 28.75], [-5.23, -5.36, 28.66], [-8.57, -2.66, 28.33], [-6.12, -2.91, 28.21], [-7.04, -0.5, 27.34], [-6.52, -4.93, 27.01], [-4.59, -3.76, 26.42], [-5.48, -1.7, 26.45], [-9.07, -1.23, 26.13], [-7.35, -3.09, 26.05], [-6.64, -5.03, 24.69], [-6.85, -1.0, 24.76], [-4.42, -4.71, 24.24], [-4.99, -2.56, 24.3], [-7.18, -3.03, 23.83], [-8.96, -1.72, 23.48], [-5.61, -4.27, 22.43], [-7.25, 0.45, 22.37], [-6.44, -1.84, 22.25], [-8.08, -3.88, 22.07], [-9.05, -1.58, 21.09], [-4.25, -4.77, 20.07], [-6.69, -4.92, 20.17], [-7.31, -2.8, 20.31], [-6.41, -0.7, 20.14], [-5.15, -2.87, 20.2], [-8.73, -5.83, 30.8], [-8.88, -8.42, 30.69], [-2.39, 2.78, 30.63], [-11.17, -5.09, 30.47], [-9.33, -3.83, 30.15], [-6.96, -7.48, 29.73], [-7.74, -5.07, 28.75], [-9.33, -7.02, 28.66], [-8.57, -9.29, 28.33], [-10.22, -4.57, 28.21], [-7.04, -7.14, 27.34], [-10.62, -6.59, 27.01], [-8.69, -5.42, 26.42], [-9.58, -3.36, 26.45], [-9.07, -7.87, 26.13], [-11.45, -4.74, 26.05], [-10.8, -6.69, 24.75], [-6.82, -7.61, 24.75], [-8.52, -6.34, 24.38], [-9.06, -4.16, 24.37], [-11.31, -4.65, 23.81], [-9.01, -8.3, 23.59], [-9.78, -5.84, 22.65], [-7.27, -6.25, 22.48], [-10.48, -3.46, 22.23], [-4.22, 4.7, 22.02], [-9.28, -7.93, 21.28], [-8.63, -5.87, 20.73], [-10.84, -5.97, 20.36], [-8.24, -9.3, 19.96], [-7.16, -7.44, 20.19], [-9.3, -3.9, 19.99]], "relaxed_positions_A": [[-5.47, -5.13, 7.6], [-8.19, -2.41, 7.87], [-9.57, -3.93, 9.62], [-5.47, -6.23, 9.88], [-8.2, -2.79, 11.68], [-8.2, -0.13, 12.04], [-9.57, -1.68, 13.78], [-8.23, -3.94, 14.07], [-8.21, -0.53, 15.94], [-9.56, -2.87, 16.21], [-8.13, -4.38, 17.86], [-8.29, -1.73, 18.41], [-6.84, -0.15, 7.6], [-5.46, -2.41, 7.87], [-6.83, -3.93, 9.62], [-6.83, -1.25, 9.88], [-5.46, -2.79, 11.68], [-5.47, -0.13, 12.04], [-6.84, -1.68, 13.77], [-5.47, -3.95, 14.06], [-5.47, -0.53, 15.78], [-6.89, -2.83, 16.2], [-5.45, -4.26, 17.9], [-5.55, -1.61, 18.04], [-4.1, -0.15, 7.6], [-2.73, -2.41, 7.87], [-4.1, -3.93, 9.62], [-4.1, -1.25, 9.88], [-2.73, -2.79, 11.68], [-2.73, -0.13, 12.04], [-4.1, -1.66, 13.74], [-6.84, 1.03, 14.06], [-2.76, -0.53, 15.86], [-4.11, -2.82, 16.09], [-6.85, 0.62, 17.88], [-2.76, -1.75, 18.13], [-1.37, -0.15, 7.6], [-4.09, 2.56, 7.87], [-5.47, 1.05, 9.62], [-1.37, -1.25, 9.88], [-4.1, 2.19, 11.68], [-4.1, 4.85, 12.04], [-5.46, 3.3, 13.77], [-4.09, 1.05, 14.08], [-4.09, 4.4, 15.92], [-5.46, 2.12, 16.19], [-4.12, 0.6, 17.86], [-4.15, 3.24, 18.35], [-10.94, -5.13, 7.6], [-9.56, -7.39, 7.87], [-2.73, 1.05, 9.62], [-10.93, -6.23, 9.88], [-9.56, -7.76, 11.68], [-9.57, -5.1, 12.04], [-10.92, -6.64, 13.79], [-1.35, 1.03, 14.1], [-9.54, -5.56, 15.97], [-2.7, 2.16, 16.23], [-1.39, 0.58, 17.89], [-9.48, -6.76, 18.38], [-8.2, -5.13, 7.6], [-6.83, -7.39, 7.87], [-8.2, -8.9, 9.62], [-8.2, -6.23, 9.88], [-6.83, -7.76, 11.68], [-6.83, -5.1, 12.04], [-8.2, -6.67, 13.79], [-10.93, -3.98, 14.1], [-6.83, -5.51, 15.77], [-8.17, -7.86, 16.23], [-10.93, -4.46, 17.99], [-6.76, -6.52, 18.04], [-4.64, 2.51, 30.83], [-4.79, -0.09, 30.72], [-6.49, 1.16, 30.66], [-2.97, -1.73, 30.5], [-1.14, -0.47, 30.18], [-2.87, 0.85, 29.76], [-3.65, 3.27, 28.78], [-5.24, 1.31, 28.7], [-4.48, -0.96, 28.36], [-2.03, -1.21, 28.24], [-2.95, 1.19, 27.37], [-6.53, 1.75, 27.04], [-4.6, 2.91, 26.46], [-1.39, 0.0, 26.48], [-4.98, 0.47, 26.16], [-3.26, -1.39, 26.09], [-6.72, 1.61, 24.74], [-2.76, 0.74, 24.83], [-4.47, 1.99, 24.38], [-0.88, -0.79, 24.38], [-3.13, -1.27, 23.87], [-4.94, 0.01, 23.62], [-5.76, 2.55, 22.61], [-3.26, 2.36, 22.53], [-2.48, 0.15, 22.39], [-4.02, -1.82, 22.0], [-4.79, 0.58, 21.34], [-4.5, 2.66, 20.75], [-2.63, -3.13, 20.31], [-4.02, -0.88, 19.96], [-2.91, 1.46, 19.91], [-1.78, -0.72, 20.23], [-4.64, -4.13, 30.83], [-8.89, -1.75, 30.72], [-6.49, -5.48, 30.66], [-7.07, -3.39, 30.5], [-5.24, -2.13, 30.18], [-6.96, -0.81, 29.76], [-3.65, -3.37, 28.78], [-5.24, -5.32, 28.7], [-8.58, -2.62, 28.36], [-6.13, -2.87, 28.24], [-7.05, -0.46, 27.37], [-6.53, -4.89, 27.04], [-4.6, -3.72, 26.46], [-5.49, -1.66, 26.48], [-9.08, -1.19, 26.16], [-7.36, -3.05, 26.09], [-6.65, -5.0, 24.74], [-6.85, -0.98, 24.78], [-4.42, -4.68, 24.29], [-4.97, -2.5, 24.33], [-7.19, -3.01, 23.84], [-8.97, -1.68, 23.5], [-5.62, -4.23, 22.5], [-7.26, 0.47, 22.4], [-6.45, -1.81, 22.27], [-8.11, -3.82, 22.04], [-9.01, -1.51, 21.1], [-4.26, -4.71, 20.01], [-6.66, -4.88, 20.2], [-7.34, -2.79, 20.25], [-6.44, -0.68, 20.17], [-5.19, -2.84, 20.25], [-8.74, -5.79, 30.83], [-8.89, -8.38, 30.72], [-2.39, 2.82, 30.66], [-11.17, -5.05, 30.5], [-9.34, -3.79, 30.18], [-6.96, -7.44, 29.76], [-7.75, -5.03, 28.78], [-9.34, -6.98, 28.7], [-8.58, -9.25, 28.36], [-10.23, -4.53, 28.24], [-7.05, -7.1, 27.37], [-10.63, -6.55, 27.04], [-8.7, -5.38, 26.46], [-9.59, -3.31, 26.48], [-9.08, -7.83, 26.16], [-11.46, -4.7, 26.09], [-10.8, -6.66, 24.78], [-6.81, -7.59, 24.77], [-8.51, -6.32, 24.41], [-9.05, -4.13, 24.39], [-11.33, -4.63, 23.81], [-9.0, -8.26, 23.6], [-9.78, -5.8, 22.66], [-7.26, -6.2, 22.51], [-10.5, -3.42, 22.25], [-4.22, 4.73, 21.99], [-9.28, -7.87, 21.29], [-8.62, -5.8, 20.75], [-10.82, -5.87, 20.32], [-8.27, -9.22, 19.91], [-7.16, -7.36, 20.2], [-9.35, -3.85, 19.96]], "largest_force_eV_per_A": 0.015}, "run_times": ["structure search with the learned potential PET-MAD and D3 (168 atoms): 272 s on 16 vCPUs (AMD EPYC).", "r²SCAN+rVV10 relaxation of a slab in our DFT code, 3 runs (72 to 168 atoms): 334 to 4,294 s each on 16 vCPUs (Intel Xeon).", "r²SCAN+rVV10 single point of a slab in our DFT code (168 atoms): 565 s on 60 vCPUs (Intel Xeon).", "r²SCAN+rVV10 single point of a slab in our DFT code, 2 runs (72 to 96 atoms): 174 to 501 s each on 16 vCPUs (Intel Xeon)."]}